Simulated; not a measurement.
{"formula": "Rb3Sr2NpO6", "space_group": "C2/m", "property": "Mössbauer parameters", "of": {"nucleus": "237Np"}, "method": {"name": "r²SCAN", "program": "dft", "known_error": "In our tests its isomer shifts missed 6 measured ones by 6 mm/s on average, of a range of 92."}, "notes": ["The parameters are for atoms at rest. They are calculated with harder PAW data than usual. Velocities are for the γ ray of 59.54 keV. They are calculated without the U, on the structure and in the magnetic order that r²SCAN+U gave. The coupling is eQVzz, for the ground level's tabulated quadrupole moment Q of +3886 mb (Stone, IAEA, INDC(NDS)-0833, 2021).", "The isomer shift is against NpAl₂, from the density at the nucleus by a straight line that is fitted to the measured shifts of 6 sites. So few sites, of which only one is in a metal, make the known error itself unsure. The one of Np(VI) was missed by 16 mm/s when it was left out of the fit. We haven't compared this nucleus's calculated couplings with measured ones.", "Spin–orbit coupling is left out, which can move the gradients at and beside Np. In our tests it moved some heavy elements' by next to nothing, and Bi's in Bi₂Se₃ by over half.", "The gradients are those of the magnetic state, whose order, uneven filling of the orbitals or slight distortion can give a site a gradient or an asymmetry that the structure's symmetry forbids.", "The remaining notes are on the crystal's structure and ground state.", "The ground state's moments on neptunium are the spins alone, without the orbital moments that spin–orbit coupling brings. The real moments on neptunium, and their order, may be quite different, or they may vanish.", "With spin–orbit coupling a gap in r²SCAN+U is usually too narrow, so it needn't be nearer the real one than the gap without.", "r²SCAN+U can choose the wrong magnetic order, or give one to a crystal that really has none."], "caution": "The crystal's structure or ground state is in some doubt; see the notes after the results.", "structure": {"cell": {"a": 6.339, "b": 10.903, "c": 6.808, "beta": 107.82}, "sites": [["Rb", "2a", 0, 0, 0], ["Rb", "4g", 0, 0.3308, 0], ["Sr", "4h", 0, 0.1661, 0.5], ["Np", "2d", 0, 0.5, 0.5], ["O", "4i", 0.2694, 0, 0.684], ["O", "8j", 0.2069, 0.3558, 0.6822]], "relaxed_in": "r²SCAN+U (U = 1 eV on Np)", "starting_structure": "a calculated one from the Alexandria database"}, "values": {"sites": {"Np": {"isomer_shift_mm_per_s": -35, "quadrupole_coupling_mm_per_s": null}}}, "ground_state": {"method": "r²SCAN+U", "program": "dft", "energy_above_hull_meV_per_atom": 0, "magnetic_order": "ferromagnetic", "kind_of_order_is_decided_in_this_method": false}, "notes_on_the_results": {"notes": ["At Np the calculation gives a quadrupole coupling eQVzz of +40.32 mm/s, from Vzz = +20.6 at 53° to its shortest bond (to O) and η = 0.55, with Vzz in 10²¹ V/m².", "No quadrupole coupling is given as a value, since the f shell may be partly filled, and this calculation can't be relied on for which of its orbitals are filled.", "No hyperfine field is given, since at Np it usually comes mostly from the 5f electrons' orbital moment, which needs spin–orbit coupling.", "The remaining notes are on the crystal's structure and ground state.", "The magnetic order is undecided, since the lowest states are too close to rank with confidence.", "The gap depends on the order: in r²SCAN+U and on the same k-points, another state, with opposed spins and no net moment, has a gap that is 0.08 eV wider.", "The electrons with a U may settle in several states, and this is the lowest that a search found in this cell."]}, "run_times": {"this_property": ["r²SCAN single point (12 atoms, 45 k-points, spin-polarised): 18 s on 4 vCPUs (Intel Xeon).", "r²SCAN single point (12 atoms, 180 k-points, spin-polarised): 10 s on 16 vCPUs (AMD EPYC).", "r²SCAN single point with electric field gradients (12 atoms, 180 k-points, spin-polarised, 800 eV cutoff): 63 s on 16 vCPUs (Intel Xeon).", "Together these used 21 vCPU-minutes."]}}